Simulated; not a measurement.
{"formula": "Ir", "space_group": "R-3m", "property": "optical response and colour of a metal", "method": {"name": "r²SCAN", "program": "dft", "known_error": "In our tests on 21 metals, its reflectance near 633 nm missed the measured one by 4 percentage points in the median, but by 19 to 28 in copper, TiN and AuAl₂, and in an earlier test by 38 in VN."}, "notes": ["The spectrum is that of independent particles, without local fields or spin–orbit coupling. The free electrons' damping isn't calculated, but taken as 0.1 eV. The transitions between bands are smeared by 0.1 eV, and their lifetimes, which would smooth peaks and dips, are left out.", "A reflectance is a flat surface's at normal incidence, and the colour is that of its mirror reflection in daylight. They and ε are means over polarisations. The film is free-standing and has that mean ε, and the sunlight is AM1.5G. The sphere is far smaller than the wavelength, and a value for a range is a mean over photon energy.", "The lowest plasmon is taken as the first energy at which ε₁ rises through zero with an ε₂ under 2, or under 5 if that zero is sharp."], "caution": "The crystal's structure or ground state is in some doubt; see the notes after the results.", "values": {"unscreened_plasma_energy_of_free_electrons_eV": 8.54, "least_unscreened_plasma_energy_over_polarisations_eV": 7.6, "polarisation_of_plasmon_and_onset": "across c", "lowest_plasmon_eV": null, "interband_onset_eV": null, "reflectance_percent": {"450 nm": 72, "550 nm": 71, "633 nm": 72, "650 nm": 72}, "permittivity_at_633_nm": {"ε1": -18, "ε2": 37}, "interband_ε2": {"0.5 eV": 122, "0.75 eV": 80, "1 eV": 62, "1.25 eV": 52, "1.5 eV": 42, "2 eV": 35, "3 eV": 22, "5 eV": 7.6}, "plasmonic_quality_−ε1/ε2_at_633_nm": 0.5, "colour_CIELAB": {"L*": 88, "a*": 1, "b*": 0, "C*": 1}, "sunlight_absorbed_by_an_opaque_piece_percent": 23, "daylight_through_a_10_nm_film_percent": 10, "width_of_hyperbolic_range_eV": 0.0, "absorption_of_a_small_sphere_in_water_um2_per_um3": {"400 to 700 nm": 7.3, "700 to 1350 nm": 2.2}, "mean_interband_ε2_from_800_to_2500_nm": 67}, "structure": {"cell": {"a": 2.721, "c": 19.992}, "sites": [["Ir", "3a", 0, 0, 0], ["Ir", "6c", 0, 0, 0.2231]], "relaxed_in": "r²SCAN", "starting_structure": "a calculated one from the Open Quantum Materials Database"}, "ground_state": {"method": "r²SCAN", "program": "dft", "energy_above_hull_meV_per_atom": 57, "magnetic_order": "none"}, "notes_on_the_results": {"notes": ["The free electrons' plasma energy is 8.54 eV (9.0 across c and 7.6 along c). The plasmon is given for light polarised across c, where the crystal conducts best. That polarisation's ε₁ first rises through zero at 8.18 eV, but with an ε₂ of 3.0 that is too damped to count as a plasmon. With such a loss a zero counts only if its width is under a fifth of its energy, and this one's width is 3.14 eV. That polarisation has no plasmon up to 24 eV.", "For light polarised across c, the ε₂ of the transitions between bands is already over 1 at 0.3 eV, the lowest energy that is looked at, so no onset is given.", "At 633 nm, by axis, ε is −9.4 + 35i across c and −36 + 39i along c. Depending on the polarisation, it reflects 67% across c and 81% along c, a contrast of 13 points by the unrounded values.", "The absorption of a small sphere of it in water has no strong, clear peak between 0.5 and 5 eV, but rises to 46 μm² per μm³ by 5 eV. The sphere's plasmon needs ε₁ near −3.5 and a small ε₂.", "The remaining notes are on the crystal's structure and ground state.", "Another structure of this formula, a measured one (COD 9008470) in space group Fm-3m, lies 57 meV per atom below the crystal."]}, "run_times": {"this_property": ["r²SCAN single point with independent-particle optics (3 atoms, 1,728 k-points, 57 bands, k·p interpolation between the k-points): 42 s on 4 vCPUs (AMD EPYC)."]}}